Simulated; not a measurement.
{"series": "Core levels after a step on several surfaces: Ta(NtBu)(NEt₂)₃ binds at X–H and loses NEt₂ as HNEt₂", "what_changes": "the surface", "about": "These values are gathered from the members' own records, and the series may have further members that aren't given here. A pair of members is compared in the methods that have both. The methods disagree on it if two put it in opposite orders, each by more than any stated margin, and it's otherwise too close to tell if one is within that margin. Signs are counted likewise. A percentage is null where the mean size is within the margin. Agreement between methods doesn't show that they're right.", "quantities": [{"quantity": "Ta 4f7/2 binding energy from the clean face's vacuum level, in eV", "methods_and_checks": ["Plane-wave PAW DFT in VASP 6.6.1, as the difference of total energies with and without a core hole, corrected on a surface for the hole's periodic images. Each functional takes the same structure, which r²SCAN+rVV10 in our DFT code relaxed, mostly from a learned potential's proposal. Each element's binding energies are tied to one measured line, so the functionals' agreement on their size shows little, and it's their changes between members that test them. The runs have a frozen core, and on our test molecules r²SCAN's 2p shifts of Al, Si, P and S were on average 6 to 7% larger than all-electron PySCF's, by up to 0.6 eV, and some metals' were off by as large a share or more. A small shift whose initial- and final-state parts nearly cancel can be off by a larger one. A member with unlike atoms of an element gives the sort that its note names. Unless the quantity names an element, that atom can be of another element from one member to the next, as the one that binds comes first. Outside metals each face has its own zero, its vacuum level, so a change of binding energy between faces includes that of their potentials, and spectra wouldn't show it as it stands. Members can differ in their site and coverage, and their own records have the known errors."], "members": [{"member": "amorphous HfO₂ with 6.7 OH per nm²", "note": "4f7/2 of Ta in C12H29N3Ta, bonded to 3 N, and to 2 O of the surface; its own record has a doubt; its sort is unchecked against measurements", "r²SCAN": 28.57, "HSE06": 28.47, "PBEsol": 28.11}, {"member": "amorphous InGaZnO₄ with 6.9 OH per nm²", "note": "4f7/2 of Ta in C12H29N3Ta, bonded to 3 N, and to 2 O of the surface; its sort is unchecked against measurements", "r²SCAN": 28.96, "HSE06": 28.9, "PBEsol": 28.5}, {"member": "amorphous Ta₂O₅ with 4.7 OH per nm²", "note": "4f7/2 of Ta in C12H29N3Ta, bonded to 3 N, and to 2 O of the surface; its sort is unchecked against measurements", "r²SCAN": 28.35, "HSE06": 28.24, "PBEsol": 27.91}, {"member": "hydroxylated hexagonal La₂O₃(0001), with 10.0 OH per nm²", "note": "4f7/2 of Ta in C12H29N3Ta, bonded to 3 N, and to 2 O of the surface; its own record has a doubt; its sort is unchecked against measurements. Its energy was slow to settle, as La₂O₃'s is without a hole too.", "r²SCAN": 27.76, "HSE06": 27.66, "PBEsol": 27.31}, {"member": "hydroxylated monoclinic HfO₂(-111), with 2.3 terminal OH and 2.3 bridging OH per nm²", "note": "4f7/2 of Ta in C12H29N3Ta, bonded to 3 N, and to 2 O of the surface; its sort is unchecked against measurements", "r²SCAN": 30.03, "HSE06": 30.01, "PBEsol": 29.56}, {"member": "hydroxylated monoclinic HfO₂(001), with 7.6 bridging OH per nm²", "note": "4f7/2 of Ta in C12H29N3Ta, bonded to 3 N, and to 3 O of the surface; its sort is unchecked against measurements", "r²SCAN": 29.31, "HSE06": 29.2, "PBEsol": 28.86}, {"member": "hydroxylated monoclinic ZrO₂(-111), with 4.5 bridging OH per nm²", "note": "4f7/2 of Ta in C12H29N3Ta, bonded to 3 N, and to 2 O of the surface; its sort is unchecked against measurements", "r²SCAN": 29.33, "HSE06": 29.28, "PBEsol": 28.87}, {"member": "hydroxylated monoclinic ZrO₂(001), with 7.5 bridging OH per nm²", "note": "4f7/2 of Ta in C12H29N3Ta, bonded to 3 N, and to 3 O of the surface; its sort is unchecked against measurements", "r²SCAN": 29.17, "HSE06": 29.07, "PBEsol": 28.73}, {"member": "hydroxylated α-Al₂O₃(0001), with 15.3 bridging OH per nm²", "note": "4f7/2 of Ta in C12H29N3Ta, bonded to 3 N, and to 3 O of the surface; its sort is unchecked against measurements", "r²SCAN": 28.3, "HSE06": 28.21, "PBEsol": 27.86}, {"member": "β-Si₃N₄(0001) with 6.0 NH₂ and 6.0 NH per nm²", "note": "4f7/2 of Ta in C12H29N3Ta, bonded to 3 N, and to N of the surface; its sort is unchecked against measurements", "r²SCAN": 28.27, "HSE06": 28.16, "PBEsol": 27.85}], "agreement": {"margin": 0.1, "all methods": {"on_each_member's_sign": {"agree": 10, "disagree": 0}, "on_each_pair's_order": {"agree": 41, "disagree": 0, "too_close_to_tell": 4}}, "HSE06 against r²SCAN": {"on_each_member's_sign": {"agree": 10, "disagree": 0}, "on_each_pair's_order": {"agree": 41, "disagree": 0, "too_close_to_tell": 4}, "mean_difference": -0.085, "mean_absolute_difference_as_percent_of_the_mean_size": 0.3, "mean_absolute_difference_in_changes_between_members_as_percent_of_their_mean_size": 4.2}, "PBEsol against r²SCAN": {"on_each_member's_sign": {"agree": 10, "disagree": 0}, "on_each_pair's_order": {"agree": 41, "disagree": 0, "too_close_to_tell": 4}, "mean_difference": -0.449, "mean_absolute_difference_as_percent_of_the_mean_size": 1.6, "mean_absolute_difference_in_changes_between_members_as_percent_of_their_mean_size": 2.1}}}, {"quantity": "N 1s binding energy from the clean face's vacuum level, in eV", "methods_and_checks": ["Plane-wave PAW DFT in VASP 6.6.1, as the difference of total energies with and without a core hole, corrected on a surface for the hole's periodic images. Each functional takes the same structure, which r²SCAN+rVV10 in our DFT code relaxed, mostly from a learned potential's proposal. Each element's binding energies are tied to one measured line, so the functionals' agreement on their size shows little, and it's their changes between members that test them. The runs have a frozen core, and on our test molecules r²SCAN's 2p shifts of Al, Si, P and S were on average 6 to 7% larger than all-electron PySCF's, by up to 0.6 eV, and some metals' were off by as large a share or more. A small shift whose initial- and final-state parts nearly cancel can be off by a larger one. A member with unlike atoms of an element gives the sort that its note names. Unless the quantity names an element, that atom can be of another element from one member to the next, as the one that binds comes first. Outside metals each face has its own zero, its vacuum level, so a change of binding energy between faces includes that of their potentials, and spectra wouldn't show it as it stands. Members can differ in their site and coverage, and their own records have the known errors."], "members": [{"member": "amorphous HfO₂ with 6.7 OH per nm²", "note": "1s of N in C12H29N3Ta, bonded to C and Ta; its own record has a doubt; its sort is unchecked against measurements", "r²SCAN": 400.86, "HSE06": 400.93, "PBEsol": 401.03}, {"member": "amorphous InGaZnO₄ with 6.9 OH per nm²", "note": "1s of N in C12H29N3Ta, bonded to 2 C and Ta, and to Ga of the surface; its sort is unchecked against measurements", "r²SCAN": 403.27, "HSE06": 403.43, "PBEsol": 403.39}, {"member": "amorphous Ta₂O₅ with 4.7 OH per nm²", "note": "1s of N in C12H29N3Ta, bonded to C and Ta; its sort is unchecked against measurements", "r²SCAN": 400.43, "HSE06": 400.5, "PBEsol": 400.66}, {"member": "hydroxylated hexagonal La₂O₃(0001), with 10.0 OH per nm²", "note": "1s of N in C12H29N3Ta, bonded to 2 C and Ta; its own record has a doubt; its sort is unchecked against measurements. Its energy was slow to settle, as La₂O₃'s is without a hole too.", "r²SCAN": 401.24, "HSE06": 401.27, "PBEsol": 401.4}, {"member": "hydroxylated monoclinic HfO₂(-111), with 2.3 terminal OH and 2.3 bridging OH per nm²", "note": "1s of N in C12H29N3Ta, bonded to C and Ta, and to Hf of the surface; its sort is unchecked against measurements", "r²SCAN": 401.45, "HSE06": 401.53, "PBEsol": 401.65}, {"member": "hydroxylated monoclinic HfO₂(001), with 7.6 bridging OH per nm²", "note": "1s of N in C12H29N3Ta, bonded to 2 C and Ta, and to Hf of the surface; its sort is unchecked against measurements", "r²SCAN": 402.74, "HSE06": 402.82, "PBEsol": 402.89}, {"member": "hydroxylated monoclinic ZrO₂(-111), with 4.5 bridging OH per nm²", "note": "1s of N in C12H29N3Ta, bonded to C and Ta, and to Zr of the surface; its sort is unchecked against measurements", "r²SCAN": 400.93, "HSE06": 401.01, "PBEsol": 401.16}, {"member": "hydroxylated monoclinic ZrO₂(001), with 7.5 bridging OH per nm²", "note": "1s of N in C12H29N3Ta, bonded to 2 C and Ta, and to Zr of the surface; its sort is unchecked against measurements", "r²SCAN": 402.51, "HSE06": 402.61, "PBEsol": 402.68}, {"member": "hydroxylated α-Al₂O₃(0001), with 15.3 bridging OH per nm²", "note": "1s of N in C12H29N3Ta, bonded to 2 C and Ta; its sort is unchecked against measurements", "r²SCAN": 401.39, "HSE06": 401.42, "PBEsol": 401.59}, {"member": "β-Si₃N₄(0001) with 6.0 NH₂ and 6.0 NH per nm²", "note": "1s of N in C12H29N3Ta, bonded to 2 C and Ta; its sort is unchecked against measurements", "r²SCAN": 402.02, "HSE06": 402.08, "PBEsol": 402.17}], "agreement": {"margin": 0.1, "all methods": {"on_each_member's_sign": {"agree": 10, "disagree": 0}, "on_each_pair's_order": {"agree": 43, "disagree": 0, "too_close_to_tell": 2}}, "HSE06 against r²SCAN": {"on_each_member's_sign": {"agree": 10, "disagree": 0}, "on_each_pair's_order": {"agree": 43, "disagree": 0, "too_close_to_tell": 2}, "mean_difference": 0.076, "mean_absolute_difference_as_percent_of_the_mean_size": 0.0, "mean_absolute_difference_in_changes_between_members_as_percent_of_their_mean_size": 3.7}, "PBEsol against r²SCAN": {"on_each_member's_sign": {"agree": 10, "disagree": 0}, "on_each_pair's_order": {"agree": 43, "disagree": 0, "too_close_to_tell": 2}, "mean_difference": 0.178, "mean_absolute_difference_as_percent_of_the_mean_size": 0.0, "mean_absolute_difference_in_changes_between_members_as_percent_of_their_mean_size": 3.9}}}, {"quantity": "C 1s binding energy from the clean face's vacuum level, in eV", "methods_and_checks": ["Plane-wave PAW DFT in VASP 6.6.1, as the difference of total energies with and without a core hole, corrected on a surface for the hole's periodic images. Each functional takes the same structure, which r²SCAN+rVV10 in our DFT code relaxed, mostly from a learned potential's proposal. Each element's binding energies are tied to one measured line, so the functionals' agreement on their size shows little, and it's their changes between members that test them. The runs have a frozen core, and on our test molecules r²SCAN's 2p shifts of Al, Si, P and S were on average 6 to 7% larger than all-electron PySCF's, by up to 0.6 eV, and some metals' were off by as large a share or more. A small shift whose initial- and final-state parts nearly cancel can be off by a larger one. A member with unlike atoms of an element gives the sort that its note names. Unless the quantity names an element, that atom can be of another element from one member to the next, as the one that binds comes first. Outside metals each face has its own zero, its vacuum level, so a change of binding energy between faces includes that of their potentials, and spectra wouldn't show it as it stands. Members can differ in their site and coverage, and their own records have the known errors."], "members": [{"member": "amorphous HfO₂ with 6.7 OH per nm²", "note": "1s of C in C12H29N3Ta, bonded to N and 3 C; its own record has a doubt; its sort is unchecked against measurements", "r²SCAN": 290.06, "HSE06": 290.14, "PBEsol": 290.11}, {"member": "amorphous InGaZnO₄ with 6.9 OH per nm²", "note": "1s of C in C12H29N3Ta, bonded to 2 H, N and C; its sort is unchecked against measurements", "r²SCAN": 290.25, "HSE06": 290.33, "PBEsol": 290.2}, {"member": "amorphous Ta₂O₅ with 4.7 OH per nm²", "note": "1s of C in C12H29N3Ta, bonded to N and 3 C; its sort is unchecked against measurements", "r²SCAN": 289.85, "HSE06": 289.94, "PBEsol": 289.95}, {"member": "hydroxylated hexagonal La₂O₃(0001), with 10.0 OH per nm²", "note": "1s of C in C12H29N3Ta, bonded to 2 H, N and C; the mean of 1 at 289.10 and 3 at 289.43 in r²SCAN; its own record has a doubt; its sort is unchecked against measurements. At least one line's energy was slow to settle, as La₂O₃'s is without a hole too.", "r²SCAN": 289.35, "HSE06": 289.39, "PBEsol": 289.32}, {"member": "hydroxylated monoclinic HfO₂(-111), with 2.3 terminal OH and 2.3 bridging OH per nm²", "note": "1s of C in C12H29N3Ta, bonded to 2 H, N and C; its sort is unchecked against measurements", "r²SCAN": 290.38, "HSE06": 290.44, "PBEsol": 290.35}, {"member": "hydroxylated monoclinic HfO₂(001), with 7.6 bridging OH per nm²", "note": "1s of C in C12H29N3Ta, bonded to 2 H, N and C; its sort is unchecked against measurements", "r²SCAN": 290.33, "HSE06": 290.37, "PBEsol": 290.34}, {"member": "hydroxylated monoclinic ZrO₂(-111), with 4.5 bridging OH per nm²", "note": "1s of C in C12H29N3Ta, bonded to 2 H, N and C; its sort is unchecked against measurements", "r²SCAN": 290.13, "HSE06": 290.17, "PBEsol": 290.11}, {"member": "hydroxylated monoclinic ZrO₂(001), with 7.5 bridging OH per nm²", "note": "1s of C in C12H29N3Ta, bonded to 2 H, N and C; its sort is unchecked against measurements", "r²SCAN": 290.19, "HSE06": 290.23, "PBEsol": 290.21}, {"member": "hydroxylated α-Al₂O₃(0001), with 15.3 bridging OH per nm²", "note": "1s of C in C12H29N3Ta, bonded to 2 H, N and C; its sort is unchecked against measurements", "r²SCAN": 289.25, "HSE06": 289.27, "PBEsol": 289.26}, {"member": "β-Si₃N₄(0001) with 6.0 NH₂ and 6.0 NH per nm²", "note": "1s of C in C12H29N3Ta, bonded to 2 H, N and C; its sort is unchecked against measurements", "r²SCAN": 290.0, "HSE06": 290.04, "PBEsol": 289.99}], "agreement": {"margin": 0.1, "all methods": {"on_each_member's_sign": {"agree": 10, "disagree": 0}, "on_each_pair's_order": {"agree": 34, "disagree": 0, "too_close_to_tell": 11}}, "HSE06 against r²SCAN": {"on_each_member's_sign": {"agree": 10, "disagree": 0}, "on_each_pair's_order": {"agree": 36, "disagree": 0, "too_close_to_tell": 9}, "mean_difference": 0.053, "mean_absolute_difference_as_percent_of_the_mean_size": 0.0, "mean_absolute_difference_in_changes_between_members_as_percent_of_their_mean_size": 5.9}, "PBEsol against r²SCAN": {"on_each_member's_sign": {"agree": 10, "disagree": 0}, "on_each_pair's_order": {"agree": 34, "disagree": 0, "too_close_to_tell": 11}, "mean_difference": 0.005, "mean_absolute_difference_as_percent_of_the_mean_size": 0.0, "mean_absolute_difference_in_changes_between_members_as_percent_of_their_mean_size": 11.5}}}, {"quantity": "shift from the substrate's own line, of a surface atom that the species has changed, in eV", "methods_and_checks": ["Plane-wave PAW DFT in VASP 6.6.1, as the difference of total energies with and without a core hole, corrected on a surface for the hole's periodic images. Each functional takes the same structure, which r²SCAN+rVV10 in our DFT code relaxed, mostly from a learned potential's proposal. Each element's binding energies are tied to one measured line, so the functionals' agreement on their size shows little, and it's their changes between members that test them. The runs have a frozen core, and on our test molecules r²SCAN's 2p shifts of Al, Si, P and S were on average 6 to 7% larger than all-electron PySCF's, by up to 0.6 eV, and some metals' were off by as large a share or more. A small shift whose initial- and final-state parts nearly cancel can be off by a larger one. A member with unlike atoms of an element gives the sort that its note names. Unless the quantity names an element, that atom can be of another element from one member to the next, as the one that binds comes first. Outside metals each face has its own zero, its vacuum level, so a change of binding energy between faces includes that of their potentials, and spectra wouldn't show it as it stands. Members can differ in their site and coverage, and their own records have the known errors."], "members": [{"member": "amorphous HfO₂ with 6.7 OH per nm²", "note": "1s of surface O bonded to 2 Hf, and to Ta of the species; its own record has a doubt; its sort is unchecked against measurements", "r²SCAN": 0.24, "HSE06": 0.26, "PBEsol": 0.18}, {"member": "amorphous InGaZnO₄ with 6.9 OH per nm²", "note": "1s of surface O bonded to Ga and In, and to Ta of the species; its sort is unchecked against measurements", "r²SCAN": 0.35, "HSE06": 0.38, "PBEsol": 0.33}, {"member": "amorphous Ta₂O₅ with 4.7 OH per nm²", "note": "1s of surface O bonded to Ta, and to Ta of the species; its sort is unchecked against measurements", "r²SCAN": -0.96, "HSE06": -1.04, "PBEsol": -0.95}, {"member": "hydroxylated hexagonal La₂O₃(0001), with 10.0 OH per nm²", "note": "1s of surface O bonded to 2 La, and to Ta of the species; its own record has a doubt; its sort is unchecked against measurements. Its energy was slow to settle, as La₂O₃'s is without a hole too.", "r²SCAN": 0.69, "HSE06": 0.72, "PBEsol": 0.59}, {"member": "hydroxylated monoclinic HfO₂(-111), with 2.3 terminal OH and 2.3 bridging OH per nm²", "note": "4f7/2 of surface Hf bonded to 6 O, and to N of the species; its sort is unchecked against measurements", "r²SCAN": -0.13, "HSE06": -0.12, "PBEsol": -0.13}, {"member": "hydroxylated monoclinic HfO₂(001), with 7.6 bridging OH per nm²", "note": "1s of surface O bonded to 2 Hf, and to Ta of the species; its sort is unchecked against measurements", "r²SCAN": -0.42, "HSE06": -0.43, "PBEsol": -0.43}, {"member": "hydroxylated monoclinic ZrO₂(-111), with 4.5 bridging OH per nm²", "note": "3d5/2 of surface Zr bonded to 6 O, and to N of the species; its sort is unchecked against measurements", "r²SCAN": 0.0, "HSE06": 0.02, "PBEsol": -0.01}, {"member": "hydroxylated monoclinic ZrO₂(001), with 7.5 bridging OH per nm²", "note": "1s of surface O bonded to 2 Zr, and to Ta of the species; its sort is unchecked against measurements", "r²SCAN": -0.36, "HSE06": -0.37, "PBEsol": -0.36}, {"member": "hydroxylated α-Al₂O₃(0001), with 15.3 bridging OH per nm²", "note": "1s of surface O bonded to 2 Al, and to Ta of the species; its sort is unchecked against measurements", "r²SCAN": -0.62, "HSE06": -0.58, "PBEsol": -0.58}, {"member": "β-Si₃N₄(0001) with 6.0 NH₂ and 6.0 NH per nm²", "note": "1s of surface N bonded to H and Si, and to Ta of the species; its sort is unchecked against measurements", "r²SCAN": 0.39, "HSE06": 0.43, "PBEsol": 0.36}], "agreement": {"margin": 0.1, "all methods": {"on_each_member's_sign": {"agree": 9, "disagree": 0, "too_close_to_tell": 1}, "on_each_pair's_order": {"agree": 43, "disagree": 0, "too_close_to_tell": 2}}, "HSE06 against r²SCAN": {"on_each_member's_sign": {"agree": 9, "disagree": 0, "too_close_to_tell": 1}, "on_each_pair's_order": {"agree": 43, "disagree": 0, "too_close_to_tell": 2}, "mean_difference": 0.009, "mean_absolute_difference_as_percent_of_the_mean_size": 7.0, "mean_absolute_difference_in_changes_between_members_as_percent_of_their_mean_size": 6.1}, "PBEsol against r²SCAN": {"on_each_member's_sign": {"agree": 9, "disagree": 0, "too_close_to_tell": 1}, "on_each_pair's_order": {"agree": 43, "disagree": 0, "too_close_to_tell": 2}, "mean_difference": -0.018, "mean_absolute_difference_as_percent_of_the_mean_size": 6.7, "mean_absolute_difference_in_changes_between_members_as_percent_of_their_mean_size": 7.1}}}]}